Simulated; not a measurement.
{"material": "amorphous Ta₄₀Hf₂₈Al₁₆Zr₁₆ oxide", "nominal_atomic_percent": {"Al": 5.13, "Hf": 8.97, "O": 67.95, "Ta": 12.82, "Zr": 5.13}, "how_its_cells_were_made": "The learned potential PET-MAD-S 1.6 cooled 6 melts of about 100 atoms (starting temperature 4500 K) at 98 to 99 K/ps, with its pressure corrected to DFT's, to 45% of their starting temperature, and then to 300 K in a few ps. VASP, in r²SCAN+rVV10 without spin, then relaxed each glass's atoms and volume at 0 K. Springs kept the hot anions from pairing. So fast a quench leaves more disorder than a real glass has, and the composition may really crystallise or unmix.", "cell": "Number 4 of 6. One cell's values scatter about the glass's.", "atoms_in_the_cell": {"Al": 5, "Hf": 9, "O": 68, "Ta": 13, "Zr": 5}, "structure": {"method": "A learned potential's quench, last relaxed in r²SCAN+rVV10 by our DFT code.", "cubic_cell_side_angstrom": 10.948, "positions_angstrom": {"Al": [[9.39, 8.58, 0.08], [3.05, 10.54, 4.9], [1.35, 4.07, 2.29], [8.64, 5.96, 0.05], [6.55, 2.82, 4.29]], "Hf": [[9.75, 0.23, 7.58], [4.8, 0.19, 10.32], [10.02, 3.11, 9.16], [1.89, 9.15, 10.77], [2.06, 2.37, 10.73], [10.56, 0.33, 4.06], [3.19, 2.69, 5.07], [9.96, 6.15, 2.77], [6.49, 9.77, 7.85]], "O": [[6.06, 0.35, 1.03], [3.82, 7.04, 7.0], [6.56, 8.03, 5.05], [6.51, 7.79, 7.94], [0.73, 0.31, 7.72], [8.76, 7.44, 3.69], [8.3, 5.92, 7.22], [1.76, 5.68, 6.08], [8.42, 5.06, 1.78], [3.12, 1.04, 9.25], [6.79, 9.6, 3.21], [1.92, 7.26, 0.13], [2.09, 9.13, 8.68], [0.89, 3.12, 5.76], [5.88, 4.52, 8.24], [1.36, 7.78, 4.97], [8.66, 10.07, 0.73], [3.56, 1.09, 0.79], [1.06, 6.12, 2.71], [5.95, 1.59, 9.29], [6.57, 3.59, 2.68], [10.53, 4.09, 2.5], [1.76, 4.37, 0.57], [1.28, 0.41, 10.88], [5.07, 2.86, 5.07], [10.89, 7.48, 7.77], [8.66, 9.54, 8.15], [8.81, 1.52, 1.39], [2.42, 4.22, 3.79], [6.48, 3.87, 0.13], [8.73, 7.46, 9.8], [3.72, 3.58, 10.06], [5.26, 8.18, 1.66], [4.25, 9.49, 4.18], [10.52, 4.4, 7.48], [1.14, 3.04, 8.92], [3.95, 9.32, 10.56], [9.96, 2.23, 4.24], [9.86, 5.31, 4.83], [7.38, 1.43, 3.52], [0.12, 0.36, 2.08], [6.38, 6.24, 3.28], [4.65, 6.57, 9.57], [3.22, 3.53, 6.95], [1.71, 2.36, 1.93], [6.94, 6.49, 0.35], [9.34, 2.21, 7.13], [10.82, 2.41, 10.94], [7.17, 10.42, 6.03], [9.08, 10.19, 3.32], [10.76, 9.52, 10.55], [4.42, 5.48, 1.19], [3.04, 0.92, 6.17], [2.34, 9.67, 1.72], [3.42, 1.07, 3.66], [6.41, 9.69, 9.9], [1.47, 10.72, 4.1], [9.74, 7.13, 1.02], [7.99, 3.76, 4.85], [9.4, 1.04, 9.47], [2.62, 9.48, 6.31], [8.81, 8.01, 6.02], [9.75, 10.42, 5.69], [9.16, 4.6, 10.02], [5.95, 5.69, 5.91], [2.1, 5.69, 8.66], [4.64, 10.36, 8.04], [3.85, 6.84, 3.88]], "Ta": [[10.29, 0.52, 0.26], [7.49, 0.08, 2.1], [9.98, 3.57, 5.76], [2.27, 0.52, 2.21], [5.52, 3.36, 9.63], [1.63, 4.29, 7.48], [2.63, 10.83, 7.79], [5.29, 8.12, 3.54], [9.07, 7.51, 7.87], [6.18, 5.23, 1.7], [5.39, 6.28, 7.55], [2.15, 6.26, 4.26], [8.1, 9.32, 4.79]], "Zr": [[8.74, 3.12, 2.62], [7.79, 6.18, 5.18], [5.57, 8.01, 10.66], [1.88, 7.71, 7.03], [2.95, 5.69, 10.6]]}}, "density": {"method": "The volume that VASP's r²SCAN+rVV10 gave after the learned potential's quench.", "known_error": "It was 4% from the measured density (root mean square) in 45 oxide glasses and dense films.", "g_per_cm3": 7.13}, "thermal_conductivity": {"method": "Calculated by the harmonic theory of Allen and Feldman, in r²SCAN+rVV10 without spin, by our plane-wave PAW DFT code. That relaxed the cell's atoms again at its volume, to 0.003 eV/Å, and found its force constants by perturbation theory, at 500 eV and Γ. They were interpolated to 4×4×4 wavevectors, with the long-ranged forces of the Born charges. A mode's diffusivity sums its couplings to the others by the heat flux, and we gave that sum's delta function a Gaussian's standard deviation of 1.2 meV, which is four spacings of the lower half of the modes. The modes have Bose–Einstein statistics, and the structure is frozen at every temperature. Anharmonicity, the long free paths of sound waves, any electrons' heat and a film's interfaces are left out.", "known_error": "It usually reads low, and it failed its check on films. For about 55 bulk oxide glasses at room temperature, it gave a median 0.8 of the measured value, and 0.65 to 1.1 for eight in ten. About a quarter of those were measured as diffusivities, which we multiplied by our own heat capacities. For 19 oxide and nitride films the median was 0.8 too, but that range was 0.5 to 1.6, and it predicted the changes between one laboratory's films no better than assuming none. In–Zn and In–Ga–Zn oxides read 0.45 to 0.75, and no oxide of Hf or Zr could be checked. Other temperatures are nearly unchecked, and the cold values can be much lower still, as Si₃N₄'s was at 100 K.", "at_300_k_w_per_m_k": 0.753, "along_x_y_and_z_at_300_k_w_per_m_k": [0.708, 0.763, 0.787], "by_temperature_w_per_m_k": {"100 K": 0.369, "150 K": 0.51, "200 K": 0.615, "250 K": 0.694, "300 K": 0.753, "400 K": 0.829, "500 K": 0.874, "600 K": 0.902}}, "dielectric_response": {"method": "Perturbation theory in r²SCAN+rVV10 by our DFT code, on a shifted 2×2×2 mesh, with the ions' part from the harmonic modes at Γ. One soft mode can dominate that part in a cell.", "known_error": "These weren't themselves checked against measurements. In 356 oxide cells both constants were a median 2% above those of a method in VASP, whose static constant erred by about 25% against measured oxides. That one was 1.6 to 1.8 times too high for five of nine films with much La or Zr, and only 0.4 to 0.6 of the four highest measured constants, those of Nb₂O₅, SrTa₂O₆, LaLuO₃ and a bismuth borate.", "electronic_dielectric_constant": 4.05, "static_dielectric_constant": 15.0, "mean_born_charges_e": {"Al": 3.23, "Hf": 4.96, "O": -2.37, "Ta": 5.72, "Zr": 5.14}}, "run_times": ["r²SCAN+rVV10 relaxation, perturbation theory with a field and Allen–Feldman sums in our DFT code (100 atoms): 706 s on 16 vCPUs (AMD EPYC)."]}